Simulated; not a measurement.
{"formula": "BiInSe2", "space_group": "C2/m", "property": "Seebeck coefficient against doping and temperature", "of": {"carriers": "holes"}, "method": {"name": "Boltzmann equation at a constant relaxation time, on HSE06's bands with spin–orbit coupling, as our own script fitted them to its levels and r²SCAN's", "program": "The DFT code and BoltzTraP2 26.3.1", "known_error": "In our tests on five undoped semimetals at 300 K, it had the wrong sign in two, and missed the measured coefficients by 8 to 79 μV/K, while it gave another, Fe₂VAl, a false gap of about 1 eV. In later tests with the DFT code on ScAs and WSi₂, whose bands overlap by over 1 eV, it had the right signs, and missed their small coefficients by up to 7 μV/K. Our only test on a doped crystal whose bands overlap by over 0.1 eV in r²SCAN was Cu₃SbSe₄, which is really a semiconductor, and there it missed measured coefficients by up to 370 μV/K."}, "notes": ["BoltzTraP2 interpolated the bands from 653 k-points that symmetry leaves distinct, and misses further points near the edges by about 1 meV.", "Each mass is that of one parabolic band with as many holes and the same conductivity or Seebeck coefficient. Those are of the holes alone, and count the undoped crystal's own among them.", "While one sign of carrier conducts, the coefficient depends on how the relaxation time changes with energy, and not on its length. The second set of values has scattering in proportion to the density of states, which in doped crystals missed measurements by more, nearly always falling short, and sometimes had the wrong sign. Among undoped semimetals it had the measured sign in CoSi, NbP, NbAs, TaAs and ScAs, but on r²SCAN's bands not in Fe₂VAl.", "Doping only moves the Fermi level in the static crystal's bands, which is crude at 10²¹ per cm³. Phonon drag and polarons are left out, and whether the crystal can be so doped or so heated isn't calculated."], "caution": "Some of these results are doubtful; see the notes after them.", "values": {"net_doping_per_cm3": [1e+18, 1e+19, 1e+20, 1e+21], "seebeck_coefficient_microvolt_per_K": {"300 K": [21, 22, 25, 7], "600 K": [29, 31, 42, 13], "900 K": [27, 29, 46, 21]}, "seebeck_coefficient_with_scattering_by_density_of_states_microvolt_per_K": {"300 K": [-16, -14, -7, 9], "600 K": [-28, -27, -18, 14], "900 K": [-27, -27, -22, 14]}, "seebeck_coefficient_by_axis_microvolt_per_K": {"best conducting": {"300 K": [62, 61, 47, 8], "600 K": [100, 99, 86, 15], "900 K": [114, 114, 106, 22]}, "second": {"300 K": [-31, -31, -34, -5], "600 K": [-55, -55, -59, 0], "900 K": [-74, -75, -79, 23]}, "third": {"300 K": [-4, -4, -6, -35], "600 K": [-16, -15, -15, -52], "900 K": [-33, -32, -30, -48]}}, "conductivity_over_relaxation_time_1e18_per_ohm_m_s": {"300 K": [19, 19, 24, 57], "600 K": [20, 20, 24, 55], "900 K": [22, 22, 25, 54]}, "conductivity_over_relaxation_time_by_axis_1e18_per_ohm_m_s": {"best conducting": {"300 K": [30, 32, 50, 160], "600 K": [31, 33, 49, 160], "900 K": [34, 35, 49, 150]}, "second": {"300 K": [22, 21, 16, 7.9], "600 K": [23, 23, 18, 7.8], "900 K": [26, 25, 20, 8.8]}, "third": {"300 K": [5.5, 5.5, 5.3, 2.5], "600 K": [5.6, 5.6, 5.3, 2.5], "900 K": [5.9, 5.9, 5.4, 2.6]}}, "undoped_seebeck_coefficient_microvolt_per_K": {"300 K": 21, "600 K": 29, "900 K": 27}, "undoped_seebeck_coefficient_with_scattering_by_density_of_states_microvolt_per_K": {"300 K": -16, "600 K": -28, "900 K": -27}, "undoped_seebeck_coefficient_by_axis_microvolt_per_K": {"best conducting": {"300 K": 62, "600 K": 100, "900 K": 114}, "second": {"300 K": -30, "600 K": -55, "900 K": -74}, "third": {"300 K": -4, "600 K": -16, "900 K": -33}}, "undoped_conductivity_over_relaxation_time_1e18_per_ohm_m_s": {"300 K": 19, "600 K": 20, "900 K": 22}, "undoped_conductivity_over_relaxation_time_by_axis_1e18_per_ohm_m_s": {"best conducting": {"300 K": 30, "600 K": 31, "900 K": 34}, "second": {"300 K": 22, "600 K": 23, "900 K": 26}, "third": {"300 K": 5.5, "600 K": 5.6, "900 K": 5.9}}, "undoped_carriers_of_each_sign_per_cm3": {"300 K": 6.2e+19, "600 K": 7.4e+19, "900 K": 9.2e+19}, "fermi_level_below_the_valence_band_top_eV": {"300 K": [0.14, 0.15, 0.21, 0.55], "600 K": [0.13, 0.13, 0.19, 0.55], "900 K": [0.11, 0.12, 0.18, 0.55]}, "conductivity_mass_in_electron_masses": {"300 K": [0.19, 0.19, 0.23, 0.5], "600 K": [0.22, 0.22, 0.25, 0.51], "900 K": [0.26, 0.26, 0.29, 0.53]}, "seebeck_mass_in_electron_masses": {"300 K": [0.45, 0.45, 0.48, 0.23], "600 K": [0.47, 0.47, 0.49, 0.24], "900 K": [0.48, 0.48, 0.49, 0.26]}, "highest_power_factor_over_relaxation_time_1e10_W_per_m_K2_s": {"300 K": 2.1, "600 K": 6.0, "900 K": 9.0}, "doping_at_that_power_factor_per_cm3": {"300 K": 3e+20, "600 K": 3e+20, "900 K": 3e+20}, "seebeck_coefficient_at_that_power_factor_microvolt_per_K": {"300 K": 25, "600 K": 43, "900 K": 51}, "overlap_of_these_bands_eV": 0.43}, "structure": {"cell": {"a": 17.454, "b": 4.116, "c": 6.714, "beta": 90.51}, "sites": [["Bi", "4i", 0.247, 0, 0.6695], ["In", "2a", 0, 0, 0], ["In", "2d", 0, 0.5, 0.5], ["Se", "4i", 0.0865, 0, 0.6612], ["Se", "4i", 0.4141, 0, 0.8302]], "relaxed_in": "r²SCAN+rVV10", "starting_structure": "a calculated one from the Alexandria database"}, "ground_state": {"method": "r²SCAN+rVV10", "program": "dft", "energy_above_hull_meV_per_atom": 42, "magnetic_order": "none"}, "notes_on_the_results": {"notes": ["The bands are r²SCAN's, corrected by a fit to HSE06's own levels at 39 k-points. Near the edges the fit misses a point that is left out of it by about 7 meV, on average.", "The bands have an overlap of 0.43 eV, against an overlap of 0.42 eV in r²SCAN with spin–orbit coupling. A narrow gap or an overlap can change much with the method, and these results with it.", "Within 0.3 eV of their top, the valence bands have maxima at the zone-boundary point k = (0, 0, 0.5) (one valley). Here k is in the reciprocal axes of the conventional cell. Valleys with a barrier of under 15 meV between them count as one.", "If the real crystal has a gap, even HSE06 may leave it too narrow or closed, since the structure was relaxed without one, which can move the bonds that set it.", "The undoped crystal's own electrons and holes change the coefficient by 10 μV/K or more up to 10²⁰ per cm³ at 300 K, up to 10²⁰ at 600 K and up to 10²⁰ at 900 K, and the second set's often at heavier doping and lower temperature too. Those values hang on the overlap, and on giving electrons and holes the same relaxation time.", "The undoped values hang on the overlap, and the coefficient above all on the assumption that electrons and holes have the same relaxation time. At 300, 600 and 900 K the two sets disagree even in its sign, so the bands alone don't settle it.", "The values without an axis are for grains of all orientations side by side. In so low a symmetry the axes are the conductivity's principal ones, which are found anew at each doping and temperature. It can conduct under 5% as well along the second and along the third as it does at best, so the coefficient there is of little use, and a few carriers of the other sign can set it.", "The highest power factor is sought among the dopings of 10¹⁷ to 10²¹ per cm³ that give the coefficient the carriers' own sign, and leave the Fermi level within 0.5 eV of the overlap. At 300, 600 and 900 K its coefficient is under 100 μV/K in size, so the carriers' own conduction of heat would leave a poor thermoelectric.", "The remaining notes are on the crystal's structure and ground state.", "Spin–orbit coupling takes the ground state's density of states at the Fermi level from 0.02 to 0.04 per eV per atom."]}, "run_times": {"this_property": ["r²SCAN single point (8 atoms, 36 k-points): 9 s on 4 vCPUs (AMD EPYC).", "r²SCAN single point (8 atoms, 360 k-points): 14 s on 16 vCPUs (AMD EPYC).", "r²SCAN single point with band energies (8 atoms, 200 k-points, bands at 254 k-points): 13 s on 16 vCPUs (AMD EPYC).", "r²SCAN single point with band energies (8 atoms, 200 k-points, bands at 10 k-points): 20 s on 4 vCPUs (AMD EPYC).", "r²SCAN+SOC single point with band energies, 12 runs (8 atoms, 240 k-points): from 19 s (bands at 4 k-points) to 40 s (bands at 85 k-points) on 16 vCPUs (AMD EPYC), summing to 6.3 min.", "Gaussian-process model of a hybrid's correction to the bands, 3 runs: 2 s each on 4 vCPUs (AMD EPYC), summing to 6 s.", "HSE06+SOC single point with band energies, 2 runs (8 atoms, 25 k-points, light settings): 93 s (bands at 12 k-points) and 1.9 min (bands at 18 k-points) on 16 vCPUs (AMD EPYC).", "BoltzTraP2, band interpolation and Boltzmann transport (8 atoms, 6 bands, 653 irreducible k-points): 32 s on 4 vCPUs (AMD EPYC).", "BoltzTraP2, band interpolation and search for valleys (8 atoms, 6 bands, 653 irreducible k-points): 27 s on 4 vCPUs (AMD EPYC).", "Together these used 2.8 vCPU-hours."]}}